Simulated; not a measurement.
{"property": "XPS core-level shifts at a defect", "host": "wurtzite GaN", "formula": "GaN", "space_group": "P6_3mc", "defect": "Si on a site of Ga next to an interstitial F", "symbol": "Si_Ga–F_i(0)", "charge": 0, "series": ["Core-level shifts of F in wurtzite GaN", "Core-level shifts of Si in wurtzite GaN", "Core-level shifts of the host's atoms around a guest on a site of Ga next to an interstitial F in wurtzite GaN"], "method": "Every value is calculated by DFT, and not measured, in the plane-wave PAW program VASP 6.6.1. The cell has 156 sites, on a lattice from r²SCAN in our DFT code, with one mean-value k-point, a cutoff of 410 eV, a finer grid for the density than usual and the PAW files F, Ga_d_GW, N and Si_GW. The start is the lowest state of this charge in an earlier search of many sites, shapes and spins, in r²SCAN and HSE06. Its relaxation is in the meta-GGA r²SCAN, as a closed shell. That state's bonds, charges and core levels are used to choose at most three atoms, within 5.5 Å of the defect. On that structure, r²SCAN, the screened hybrid HSE06 and the GGA PBEsol give each one's binding energy as the difference of two total energies (ΔSCF), without and with a whole core hole. Its electron leaves the cell, the valence electrons relax, and the atoms and the other core electrons are held. The hole has no spin, and there is no spin–orbit coupling. Such an energy holds a constant of the PAW file, so only its shift is given, from a reference in the same supercell. Our own code aligns each cell with the perfect one by its far atoms' core levels, and takes out the potential of a charged defect's images, as Kumagai and Oba's point charges (Phys. Rev. B 89, 195205) in the crystal's calculated static permittivity. Bader charges are from critic2, with the smooth valence density summed in the whole density's basins, so they can differ from all-electron ones. The warm-ups start from neutral atoms' density, which in a charged cell draws a harmless warning from VASP's mixer (BRMIX).", "definitions": "A positive shift is to a higher binding energy. It's that between two peaks of one sample, with one Fermi level, in the limit of few defects. A defect that moves the Fermi level also moves all the peaks together, which isn't counted. A charged defect's own potential is counted, with no screening by free carriers or by a nearby defect of the other sign. The initial-state part is from the Kohn–Sham core level in the ground state, and the screening part is the rest, which is negative where the electrons screen the hole better than at the reference. The final state is the one that an SCF with a closed shell reached, and there are no satellites, widths or intensities. Few atoms lie beside a dilute defect, so a shift doesn't show that its peak could be seen. A small v is a vacancy.", "lab_check": "This method missed its lab check, whose mark was a mean miss of 25%. On 36 shifts of a host's atom with one or two known bonds changed, r²SCAN's mean miss was 0.63 eV, or 56% of the measured shifts' mean size (59% in HSE06 and 52% in PBEsol). Of the 34 that were measured at 0.3 eV or more, it gave 33 the right sign and 1 almost no shift, but it gave the smaller shift of Si–H in silicon the wrong sign. All are lines of O, C, Si, Ge or As, so no metal's line was checked, and none was measured at a lone defect in a bulk crystal. They are of the same bond at a surface, at an interface or in a film, where its strain, screening and charge differ. Our shift was too large in 13 of the 14 where our defect was charged (mostly O–H), and too small in 15 of the 22 where it was neutral. On 6 shifts between two forms of a guest, mostly in heavily doped or implanted samples, r²SCAN's mean miss was 2.55 eV (89%), with every sign right. Most of that miss is from two shifts in SiO₂ between forms of opposite charge, which it made about 2.5 times too large.", "known_error": "In our tests in r²SCAN, a cell about twice as large moved 35 shifts at 16 charged defects by a mean 0.02 eV (1.5% of their mean size) and at most 0.08, and 12 shifts at 6 neutral ones by a mean 0.04 eV (6%) and at most 0.15, at a deep defect in silicon. A cutoff of 600 eV with harder PAW files for the light elements moved 20 shifts by a mean 0.01 eV (0.7%). Like atoms' core levels in the perfect cells differ by up to 0.04 eV, and mostly by under 0.01, so a shift of under 0.1 eV means little. Searching 61 defects again, with three times the random moves, found a lower state at 7 of their 183 stable charges (4%).", "notes": ["In our tests on a few gas molecules, the frozen core of this PAW file for Si made Si 2p shifts about 10% larger than all-electron ΔSCF's in PySCF with bonds to F or Cl, and about 20% with bonds to O."], "lines": [{"line": "F 1s", "atom": "F1", "which": "the defect's own F", "neighbours_in_r²SCAN": "1 Si at 1.79 Å, 2 Ga at 2.02 Å and 5 N at 2.21 to 2.34 Å", "Bader_charge_in_r²SCAN_e": -0.89, "against": "the line of F_N(+2) in the same crystal", "shift_eV": {"r²SCAN": -2.25, "HSE06": -2.37, "PBEsol": -2.05}, "agreement_between_methods": "The three methods agree on the sign. They span 0.32 eV, or 14% of their mean size.", "parts_in_r²SCAN_eV": {"initial_state": -2.97, "screening": 0.72}, "alignment_and_images_included_in_r²SCAN_eV": -0.61, "reference_sites_in_r²SCAN": [{"neighbours": "4 Ga at 2.19 to 2.28 Å", "Bader_charge_e": -0.83}]}, {"line": "Si 2p", "atom": "Si2", "which": "the defect's own Si", "neighbours_in_r²SCAN": "1 F at 1.79 Å and 4 N at 1.83 to 1.85 Å", "Bader_charge_in_r²SCAN_e": 3.05, "against": "the line of Si_Ga(+1) in the same crystal", "shift_eV": {"r²SCAN": -0.16, "HSE06": -0.17, "PBEsol": -0.19}, "agreement_between_methods": "The three methods agree on the sign. They span 0.03 eV, or 17% of their mean size.", "parts_in_r²SCAN_eV": {"initial_state": -0.12, "screening": -0.04}, "alignment_and_images_included_in_r²SCAN_eV": -0.29, "reference_sites_in_r²SCAN": [{"neighbours": "4 N at 1.78 to 1.79 Å", "Bader_charge_e": 3.04}]}, {"line": "N 1s", "atom": "N3", "which": "the N whose bonds the defect changes most, or one of several such, which is on or near a site of its own, 1.8 Å from the nearest part of the defect", "neighbours_in_r²SCAN": "1 Si at 1.83 Å, 3 Ga at 1.95 to 2.09 Å and 1 F at 2.30 Å", "Bader_charge_in_r²SCAN_e": -1.82, "against": "the line of N in the perfect crystal", "shift_eV": {"r²SCAN": 0.07, "HSE06": 0.07, "PBEsol": 0.05}, "agreement_between_methods": "The three methods agree that it's within 0.1 eV of zero. They span 0.02 eV.", "parts_in_r²SCAN_eV": {"initial_state": -0.05, "screening": 0.12}, "alignment_and_images_included_in_r²SCAN_eV": 0.05, "reference_sites_in_r²SCAN": [{"neighbours": "4 Ga at 1.95 Å", "Bader_charge_e": -1.61}]}], "structure_in_r²SCAN": {"shape": "One F lies between the sites, with 1 Si at 1.79 Å, 4 Ga at 2.02 to 2.57 Å and 6 N at 2.21 to 2.44 Å. One Si lies on a 4-fold site of Ga, with 1 F at 1.79 Å and 4 N at 1.83 to 1.85 Å. Those two atoms are 1.79 Å apart.", "largest_force_eV_per_Å": 0.03, "triplet_above_the_closed_shell_at_this_structure_and_k_point_eV": 3.16, "nearest_and_most_shifted_atoms": {"columns": "atom, x, y and z (Å from the defect's middle), Bader charge (e), and initial-state shift (eV; F 1s, Ga 2p, N 1s and Si 2p) from its own site in the perfect crystal, or for one of the defect's own atoms from its reference", "rows": ["F1 0.000 0.827 0.346 -0.89 -2.97", "Si2 0.000 -0.827 -0.346 +3.05 -0.12", "N3 1.545 -0.140 -1.059 -1.82 -0.05", "N4 -1.546 -0.140 -1.060 -1.82 -0.04", "N5 0.001 -1.067 1.483 -1.78 +0.03", "N6 0.000 -2.571 -0.960 -1.81 +0.32", "Ga7 1.582 1.836 -0.390 +1.68 +0.03", "Ga8 -1.585 1.834 -0.391 +1.68 +0.03", "N9 -1.666 1.867 1.608 -1.58 -0.26", "N10 1.669 1.870 1.608 -1.58 -0.26", "N11 -0.003 2.811 -1.080 -1.61 -0.34", "Ga12 1.592 -0.008 2.182 +1.61 +0.18", "Ga13 -1.591 -0.010 2.183 +1.61 +0.18", "Ga14 0.001 2.741 2.194 +1.61 -0.01", "Ga15 3.186 -0.957 -0.403 +1.62 +0.04", "Ga16 -3.187 -0.956 -0.401 +1.62 +0.04", "Ga17 -3.223 2.764 2.228 +1.61 -0.18", "Ga18 3.225 2.771 2.227 +1.61 -0.18"]}, "references": {"F_N(+2)": "One F lies on a 4-fold site of N, with 4 Ga at 2.19 to 2.28 Å.", "Si_Ga(+1)": "One Si lies on a 4-fold site of Ga, with 4 N at 1.78 to 1.79 Å."}, "primitive_cell_Å": ["3.1839 0.0000 0.0000", "-1.5920 2.7574 0.0000", "0.0000 0.0000 5.1846"], "supercell_matrix": [[3, -1, 1], [-2, -3, 2], [1, -2, -2]], "nearest_image_Å": 12.6}, "run_times": ["r²SCAN relaxation in VASP, with core levels and a triplet's single point, 3 runs (156 to 157 atoms): 995 to 1,129 s each on 16 vCPUs (AMD EPYC).", "r²SCAN relaxation of the perfect cell in VASP, with core levels (156 atoms): 701 s on 16 vCPUs (AMD EPYC).", "r²SCAN single point in VASP, and its Bader charges in critic2, 4 runs (156 to 157 atoms): 605 to 791 s each on 16 vCPUs (AMD EPYC).", "r²SCAN single points without a core hole and with each, in VASP, from a semilocal warm-up, 4 runs (156 to 157 atoms): 641 to 1,269 s each on 16 vCPUs (AMD EPYC).", "HSE06 single point without a core hole, in VASP, from a semilocal warm-up, 4 runs (156 to 157 atoms): 2,614 to 3,532 s each on 16 vCPUs (AMD EPYC).", "HSE06 single point with a core hole, in VASP, from a semilocal warm-up, 6 runs (156 to 157 atoms): 1,726 to 3,755 s each on 16 vCPUs (AMD EPYC, Intel Xeon).", "PBEsol single points without a core hole and with each, in VASP, from a semilocal warm-up, 4 runs (156 to 157 atoms): 357 to 1,235 s each on 16 vCPUs (AMD EPYC).", "PBEsol single point without a core hole, in VASP, from a semilocal warm-up (156 atoms): 181 s on 16 vCPUs (Intel Xeon)."]}